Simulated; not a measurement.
{"formula": "CdZn4Te4S", "space_group": "Imm2", "property": "self-trapping of a carrier as a small polaron", "of": {"carrier": "hole"}, "method": {"name": "r²SCAN+rVV10 supercell at one k-point, searched from several distortions in PBEsol, with the carrier's self-interaction avoided by taking its energy from an orbital of the distorted, neutral cell and its forces from a run with a twentieth of it", "program": "VASP 6.6.1, with our DFT code for the permittivities", "known_error": "In 34 cases in oxides and halides, of which only three were free holes, it agreed with measurement on whether a carrier traps itself."}, "notes": ["Only a few of the crystal's bonds and sites were distorted, so a trap elsewhere isn't ruled out.", "The values leave out spin–orbit coupling.", "The remaining notes are on the crystal's structure and ground state.", "The gap in r²SCAN+rVV10 is typically 20 to 30% too narrow, by our tests.", "With spin–orbit coupling a gap in r²SCAN+rVV10 is usually too narrow, so it needn't be nearer the real one than the gap without."], "caution": "Some of these results are doubtful; see the notes after them.", "structure": {"cell": {"a": 4.276, "b": 21.19, "c": 6.039}, "sites": [["Cd", "2a", 0, 0, 0], ["Zn", "4d", 0, 0.2031, 0.0543], ["Zn", "4d", 0, 0.4078, 0.0528], ["Te", "4d", 0, 0.1009, 0.3018], ["Te", "4d", 0, 0.3045, 0.3023], ["S", "2b", 0, 0.5, 0.2638]], "relaxed_in": "r²SCAN+rVV10", "starting_structure": "a calculated one, made by putting other elements into a structure from the Materials Project or the Crystallography Open Database and relaxing it with the learned potential PET-OMat"}, "values": {"trapping_energy_eV": 0.0}, "ground_state": {"method": "r²SCAN+rVV10", "program": "our DFT code", "energy_above_hull_meV_per_atom": 28, "magnetic_order": "none"}, "notes_on_the_results": {"notes": ["The supercell has 50 atoms, and its images lie 10.5 Å apart. In that cell, at one mean-value k-point, away from Γ, VASP relaxed five starting distortions with PBEsol, in which none bound the hole, and then the likeliest of them with r²SCAN+rVV10. In r²SCAN+rVV10, at that k-point, the undistorted cell's highest filled orbital is 74% on Te, 20% on Zn and 5% on S, counting only what lies within spheres about the atoms.", "No self-trapped hole was found. From the likeliest starting structure it spread too far to count as localised in both functionals, even when the forces that it exerts on the atoms were artificially increased. So the trapping energy is given as 0. A large polaron, wider than the cell, isn't ruled out.", "A starting distortion around a single atom was calculated for Te and S, and for no other element. The valence-band top is mixed with Zn's 3d levels, which r²SCAN+rVV10 puts too high. That favours a free hole, so a hole that would trap itself may have been missed."]}, "run_times": {"this_property": ["Our DFT code, r²SCAN single point (10 atoms, 36 k-points): 5 s on 4 vCPUs (AMD EPYC 9R45).", "Our DFT code, r²SCAN single point (10 atoms, 200 k-points): 8 s on 16 vCPUs (Intel Xeon).", "Our DFT code, r²SCAN single point with band energies, 2 runs (10 atoms, 36 k-points): 15 s (bands at 4 k-points) and 32 s (bands at 60 k-points) on 4 vCPUs (Intel Xeon).", "Our DFT code, r²SCAN DFPT Γ-point phonons, permittivity and Born charges with their ground state (10 atoms, 64 k-points, 432-point k-mesh for the density and further k-points of its own for the field's response): 7 s on one H100 GPU.", "pydefect, finite-size charge corrections: 3 s on 4 vCPUs (AMD EPYC)."]}}